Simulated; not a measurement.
{"formula": "TaMn3Rh4", "space_group": "P4/mmm", "property": "magnetic moments under pressure", "method": {"name": "r²SCAN, from cells of slightly less and more volume with the shape and atoms relaxed, at 0 K", "program": "dft", "known_error": "In our tests of r²SCAN on three strongly magnetic metals, the net moment's fall with pressure was within 12% of the measured one in two of them, but three times too small in YFe₂, and in 29 crystals whose d ln m/d ln V was 1 or more, another meta-GGA found no magnetic order in half, and typically differed by a factor of two in the rest."}, "notes": ["r²SCAN can give V, Cr or Mn moments that are too large, or that the real metal lacks, and may then make it far too soft. In one test, on ten metals in which a third or more of the atoms were of those elements and had at least 1 μB, three bulk moduli were 24 to 43% below the measured ones, and the rest within 18%.", "The values leave out spin–orbit coupling.", "The remaining notes are on the crystal's structure and ground state.", "r²SCAN can give a metal moments that are too large, or that the real one lacks, and can choose the wrong order.", "r²SCAN's large moments on Mn made several metals' volumes over 5% too large in our tests."], "structure": {"cell": {"a": 4.35, "c": 6.162}, "sites": [["Ta", "1a", 0, 0, 0], ["Mn", "1b", 0, 0, 0.5], ["Mn", "1c", 0.5, 0.5, 0], ["Mn", "1d", 0.5, 0.5, 0.5], ["Rh", "4i", 0, 0.5, 0.2482]], "relaxed_in": "r²SCAN", "starting_structure": "a calculated one from the Alexandria database"}, "values": {"log_moment_slope_with_log_volume": 0.27, "hydrostatic_bulk_modulus_GPa": 196}, "ground_state": {"method": "r²SCAN", "program": "dft", "energy_above_hull_meV_per_atom": 0, "magnetic_order": "ferromagnetic"}, "notes_on_the_results": {"notes": ["With 2% less and more volume (steps of 0.02 in ln V), and the shape and atoms relaxed, in the same magnetic order, the pressure changes by +4.13 and −3.73 GPa, which is a bulk modulus of 196 GPa. Each 1% of volume changes a by 0.32% and c by 0.37%.", "The integral of the spin density's size, which is 1.89 μB per atom, changes by −0.55% when squeezed and by +0.55% when stretched, so d ln m/d ln V is 0.27. The net moment changes by −0.021 and +0.025 μB per formula unit."]}, "run_times": {"this_property": ["r²SCAN relaxation in a fixed cell, 7 runs (8 atoms, 720 k-points, spin-polarised): from 11 s (1 step) to 20 s (3 steps) on 16 vCPUs, summing to 1.8 min."]}}